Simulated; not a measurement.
{"material": "amorphous B₅₄C₃₃N₁₃ at 2.160 g/cm³", "family": "covalent amorphous films", "design": {"base": "B", "second": "N", "second_percent": 13, "third": "C", "third_percent": 33, "fourth": null, "fourth_percent": 0, "packing": 71}, "nominal_atomic_percent": {"B": 54.0, "C": 33.0, "N": 13.0}, "method": "One cell of this glass, which learned potentials quenched from the melt and DFT then relaxed. One cell's values scatter about the glass's. Springs hindered gas molecules from forming while it was hot, and where there is Si they also hinder any O from bonding to C or H. The density is an input. So fast a quench leaves far more dangling bonds than a real film has, and the composition may really crystallise or unmix. VASP then calculated the cells in r²SCAN+rVV10 at one k-point, without spin. A cell counts as relaxed if no force is over 0.15 eV/Å. A learned potential proposes how the ions follow a strain or a field, and directions in which it slides are pinned. That can leave one cell's modulus a fifth too high. The moduli are Voigt's averages, an upper bound. Neighbours are counted within 0.4 Å of the sum of their covalent radii but not across four-membered rings, and their means are over the atoms other than hydrogen. The mean bond length averages each kind of bond's median, and leaves out bonds to hydrogen. The formation energy is from the elements' crystals and molecules, whose runs had their own cutoff and k-meshes, with no correction. The electrons' responses are plain r²SCAN's. The spectrum is of independent electrons on a finer mesh, with the empty bands raised by HSE06's shift. The index is at 633 nm, from ε∞ in a finite field, with that spectrum's dispersion. A defect's absorption can pull a cell's index below √ε∞.", "check_against_measurements": {"summary": "Against measurements on deposited films, at their measured densities, this method's mean error, and its root-mean-square error in a change, were: Young's modulus 15% high and 31% (9 cases, and 4 with no value); index 31% high and 76% (10 cases, and 7 with no value); dielectric constant κ 4% low and 23% (13 cases, and 1 with no value). Over amorphous materials of all sorts, they were 1% high and 2% for 50 bond lengths, and 1% high and 13% for 53 coordination numbers. The index did no better than predicting no change. No formation energy or thermal conductivity was compared.", "properties": {"Young's modulus": {"bar": "missed, with an error in a change of 31%, against a bar of 22% and 143% for predicting no change", "least_change_taken_as_resolved": "37%"}, "dielectric constant κ": {"bar": "missed, with an error in a change of 23%, against a bar of 15% and 40% for predicting no change", "least_change_taken_as_resolved": "27%"}, "mean bond length": {"bar": "missed, with an error in a change of 2.7% among films, against a bar of 2% and 22% for predicting no change", "least_change_taken_as_resolved": "4%"}, "mean coordination number": {"bar": "missed, with an error in a change of 13% (15% among films), against a bar of 10% and 69% for predicting no change", "least_change_taken_as_resolved": "17%"}}, "failed": {"refractive index": "an error in a change of 76%, against a bar of 3.5% and 18% for predicting no change"}}, "atoms_in_the_cell": {"B": 53, "C": 32, "N": 13}, "density_g_per_cm3": 2.16, "youngs_modulus_gpa": 227.362, "mean_coordination": 3.531, "mean_bond_length_angstrom": 1.591, "formation_energy_ev_per_atom": 0.03, "pressure_gpa": -7.403, "static_dielectric_constant": 14.298, "refractive_index": 2.896, "bulk_modulus_gpa": 147.191, "shear_modulus_gpa": 91.49, "electronic_dielectric_constant": 10.204, "hse06_gap_between_levels_at_gamma_ev": 1.058, "failures": [], "structure_from_the_learned_potential": {"cubic_cell_side_angstrom": 9.568, "positions_angstrom": {"B": [[4.312, 6.466, 3.19], [1.922, 4.057, 5.369], [8.493, 6.956, 9.148], [7.064, 0.229, 2.991], [6.627, 5.453, 0.445], [0.747, 0.146, 3.332], [8.42, 6.097, 5.463], [3.193, 6.518, 5.431], [6.062, 5.958, 4.509], [8.914, 3.283, 0.043], [2.849, 1.372, 8.237], [6.627, 0.088, 6.498], [0.576, 4.258, 2.205], [1.491, 4.593, 7.941], [2.512, 1.664, 5.704], [5.013, 4.996, 9.155], [2.869, 5.415, 3.182], [0.438, 2.441, 4.672], [8.86, 1.867, 2.363], [4.365, 1.914, 4.822], [4.034, 3.36, 6.951], [3.308, 8.272, 8.484], [8.166, 0.371, 4.392], [4.015, 9.148, 6.518], [8.307, 7.966, 5.039], [2.686, 1.983, 3.281], [6.472, 2.868, 7.951], [0.559, 1.923, 8.445], [4.836, 7.947, 2.442], [1.244, 7.897, 5.99], [0.01, 8.207, 3.297], [6.13, 3.773, 0.487], [9.218, 4.112, 6.885], [1.905, 7.366, 7.784], [3.916, 7.926, 3.927], [5.772, 7.628, 5.438], [6.873, 1.55, 0.804], [4.282, 2.903, 2.256], [1.602, 2.42, 1.025], [5.867, 3.886, 5.561], [0.029, 9.325, 0.168], [9.504, 6.635, 7.829], [2.555, 9.299, 1.566], [5.39, 6.341, 1.803], [5.158, 9.462, 1.366], [7.389, 5.351, 7.644], [8.276, 6.131, 2.393], [7.655, 1.388, 8.433], [8.901, 4.761, 4.514], [6.168, 4.416, 2.779], [5.237, 0.735, 8.576], [0.781, 6.077, 4.126], [9.133, 9.293, 7.161]], "C": [[0.267, 7.432, 4.775], [1.788, 1.468, 9.367], [9.37, 5.235, 3.116], [9.428, 3.654, 5.452], [2.371, 0.349, 3.059], [2.218, 5.484, 4.62], [8.876, 7.989, 0.703], [4.652, 6.256, 0.373], [9.049, 0.699, 8.442], [7.343, 2.801, 9.429], [4.629, 6.708, 4.825], [8.118, 9.315, 5.916], [2.188, 4.371, 2.257], [6.849, 5.598, 1.974], [0.097, 2.934, 1.419], [7.119, 6.983, 4.9], [3.987, 7.491, 0.103], [6.374, 4.277, 7.099], [8.881, 7.551, 2.027], [2.748, 3.128, 1.85], [9.358, 1.31, 3.815], [6.399, 1.239, 7.595], [1.455, 0.212, 0.548], [3.468, 0.524, 5.308], [2.762, 7.667, 6.383], [2.592, 2.346, 7.059], [0.197, 3.539, 8.273], [3.838, 0.122, 8.057], [3.892, 8.462, 1.238], [2.426, 3.8, 6.909], [5.066, 3.986, 7.997], [3.192, 9.285, 4.112]], "N": [[7.577, 1.249, 2.016], [1.948, 2.58, 4.609], [5.523, 3.5, 1.827], [6.19, 4.505, 4.27], [5.88, 9.09, 2.549], [0.507, 8.091, 7.261], [5.655, 0.826, 0.419], [7.421, 6.007, 8.953], [1.3, 6.019, 8.07], [8.64, 5.649, 6.903], [4.188, 2.146, 3.433], [4.793, 2.933, 5.735], [5.519, 8.765, 6.212]]}}, "structure_relaxed_by_dft": {"cubic_cell_side_angstrom": 9.568, "positions_angstrom": {"B": [[4.254, 6.516, 3.166], [1.869, 4.03, 5.404], [8.497, 6.966, 9.139], [7.068, 0.222, 2.954], [6.695, 5.432, 0.445], [0.756, 0.142, 3.306], [8.549, 6.101, 5.45], [3.212, 6.515, 5.456], [6.076, 5.936, 4.547], [8.944, 3.269, 0.01], [2.813, 1.3, 8.247], [6.622, 0.099, 6.481], [0.57, 4.245, 2.228], [1.503, 4.574, 7.936], [2.4, 1.601, 5.71], [5.083, 5.079, 9.137], [2.862, 5.435, 3.214], [0.427, 2.409, 4.673], [8.867, 1.875, 2.345], [4.312, 1.935, 4.87], [4.005, 3.559, 6.965], [3.315, 8.297, 8.505], [8.142, 0.423, 4.394], [4.004, 9.139, 6.501], [8.275, 7.971, 5.085], [2.667, 1.986, 3.337], [6.501, 2.856, 7.922], [0.761, 1.929, 8.258], [4.721, 8.115, 2.567], [1.251, 7.905, 5.974], [0.057, 8.199, 3.216], [6.113, 3.732, 0.437], [9.251, 4.107, 6.884], [1.89, 7.366, 7.789], [3.819, 7.899, 4.01], [5.81, 7.589, 5.476], [6.877, 1.56, 0.79], [4.287, 2.896, 2.279], [1.595, 2.452, 1.028], [5.837, 3.857, 5.579], [0.026, 9.307, 0.114], [9.55, 6.616, 7.862], [2.552, 9.348, 1.58], [5.346, 6.287, 1.832], [5.175, 9.481, 1.314], [7.434, 5.334, 7.614], [8.239, 6.157, 2.409], [7.712, 1.39, 8.385], [8.973, 4.71, 4.492], [6.164, 4.374, 2.783], [5.252, 0.747, 8.547], [0.712, 6.063, 4.205], [9.141, 9.278, 7.132]], "C": [[0.265, 7.503, 4.742], [1.831, 1.427, 9.449], [9.35, 5.24, 3.085], [9.438, 3.605, 5.46], [2.348, 0.397, 3.05], [2.199, 5.472, 4.673], [8.853, 8.004, 0.686], [4.639, 6.307, 0.399], [9.098, 0.673, 8.394], [7.371, 2.792, 9.391], [4.656, 6.695, 4.841], [8.126, 9.345, 5.89], [2.182, 4.361, 2.326], [6.821, 5.612, 1.984], [0.095, 2.941, 1.417], [7.171, 6.921, 4.945], [3.961, 7.517, 0.137], [6.419, 4.246, 7.086], [8.855, 7.55, 2.015], [2.753, 3.153, 1.862], [9.329, 1.309, 3.807], [6.417, 1.25, 7.558], [1.457, 0.144, 0.541], [3.469, 0.527, 5.312], [2.794, 7.718, 6.4], [2.207, 2.172, 7.112], [0.216, 3.575, 8.282], [3.877, 0.113, 8.036], [3.87, 8.537, 1.268], [2.437, 3.73, 6.941], [5.082, 4.097, 7.984], [3.199, 9.282, 4.1]], "N": [[7.592, 1.239, 1.986], [1.919, 2.561, 4.601], [5.53, 3.471, 1.807], [6.171, 4.475, 4.271], [5.895, 9.063, 2.492], [0.492, 8.054, 7.227], [5.659, 0.86, 0.387], [7.414, 6.014, 8.921], [1.367, 6.015, 8.073], [8.708, 5.646, 6.895], [4.175, 2.192, 3.478], [4.709, 2.958, 5.8], [5.536, 8.743, 6.223]]}}, "run_times": ["melt and quenches on learned NEPs in LAMMPS, and an anneal on PET-MAD-S 1.6, 6 runs (98 to 102 atoms): 5,189 to 7,275 s each on 4 vCPUs (AMD EPYC).", "r²SCAN+rVV10 relaxation in VASP, 6 runs (98 to 102 atoms): 619 to 1,039 s each on 16 vCPUs (AMD EPYC, Intel Xeon).", "r²SCAN response to a field in VASP, 4 runs (98 to 102 atoms): 762 to 1,262 s each on 16 vCPUs (AMD EPYC).", "r²SCAN+rVV10 force constants in VASP, with no result: 357 s on 16 vCPUs (AMD EPYC).", "r²SCAN+rVV10 elastic constants in VASP, 6 runs (98 to 102 atoms): 621 to 1,279 s each on 16 vCPUs (AMD EPYC, Intel Xeon).", "HSE06 levels in VASP, 4 runs (98 to 102 atoms): 56 to 81 s each on 16 vCPUs (AMD EPYC, Intel Xeon).", "r²SCAN optical spectrum in VASP, 4 runs (98 to 102 atoms): 199 to 466 s each on 16 vCPUs (AMD EPYC, Intel Xeon).", "r²SCAN+rVV10 force constants in VASP, 3 runs (98 to 102 atoms): 396 to 712 s each on 16 vCPUs (AMD EPYC, Intel Xeon)."]}